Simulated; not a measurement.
{"formula": "Ba2SrPuO6", "space_group": "P2_1/c", "property": "relaxed structure and formation energy", "method": {"name": "r²SCAN+U (U = 1 eV on Pu)", "program": "dft", "known_error": "On 18 oxides and halides of Np and Pu in our tests, each left out of the fit of its elements' energies, it missed measured formation enthalpies by 0.04 eV per atom on average, but, partly against estimated enthalpies, it put some halides 0.05 to 0.27 too low."}, "notes": ["A learned potential took the relaxation's first steps, and DFT finished it. No distortion of lower symmetry was looked for, except any that an order of spins or orbitals brings, so the crystal may be unstable against one.", "The values with spin–orbit coupling rest on a further run, with no atom moved and the spins started along c. All the others leave it out.", "The hull is built from a list of measured and predicted phases of these elements, in the same method. Most of those were relaxed by a learned potential and then loosely by DFT, which in a few left the potential's cell as it was.", "The energies of the metals with a U, and of O₂, F₂ and Cl₂, each have a shift that is fitted to measured formation enthalpies.", "The density takes Pu's mass number as 244.", "A label such as O1 counts that element's sites, in the structure's order.", "The formation energy is relative to bcc Ba, fcc Sr (ferromagnetic in r²SCAN, unlike the real metal; the moments lower that metal by about 8 meV per Sr atom), Pu's fitted energy and O₂'s fitted energy.", "Our list of phases has no other structure of this formula, so none was compared.", "The moments on plutonium are the spins alone, without the orbital moment, which opposes the spin and is usually as large or larger. The real moments on plutonium, and their order, may be quite different, or they may vanish.", "Plutonium has no stable isotope, so this crystal is radioactive.", "Its gap is called direct or indirect in the zone of the magnetic cell, which is twice as large as the crystal's primitive cell and folds its bands.", "The formation energy isn't corrected for spin–orbit coupling.", "In our tests on NpO₂ and PuO₂, the gap in r²SCAN+U was 0.9 to 1.4 eV too narrow (against the measured gaps in McCleskey et al., J. Appl. Phys. 113, 013515, 2013).", "With spin–orbit coupling a gap in r²SCAN+U is usually too narrow, so it needn't be nearer the real one than the gap without.", "r²SCAN+U can choose the wrong magnetic order, or give one to a crystal that really has none."], "caution": "Some of these results are doubtful; see the notes after them.", "values": {"formation_energy_eV_per_atom": -3.081, "energy_above_hull_meV_per_atom": 0, "band_gap_eV": 1.43, "gap_is_direct": true, "least_direct_gap_eV": 1.43, "density_g_per_cm3": 6.8, "volume_Å3_per_atom": 17.16, "magnetic_order": "antiferromagnetic", "kind_of_order_is_decided_in_this_method": true, "net_moment_μB_per_formula_unit": 0.0, "band_gap_with_spin_orbit_eV": 1.31, "dimensions_of_bonding": 3, "is_polar": false, "nearest_neighbours_Å": {"Pu–O": 2.06, "Sr–O": 2.46, "Ba–O": 2.66}, "neighbours": {"Ba": "8 O at 2.66 to 3.16 Å [2 more O at 3.56 to 3.63 Å]", "Sr": "6 O (4 at 2.46 and 2 at 2.47 Å) [SrO₆ octahedron, angles 87 to 93°]", "Pu": "6 O (2 at 2.06 and 4 at 2.08 Å) [PuO₆ octahedron]", "O1": "1 Pu at 2.08 Å, 1 Sr at 2.46 Å and 2 Ba at 2.66 and 2.81 Å", "O2": "1 Pu at 2.06 Å, 1 Sr at 2.46 Å and 3 Ba (1 at 2.71, 1 at 3.02 and 1 at 3.12 Å)", "O3": "1 Pu at 2.08 Å, 1 Sr at 2.47 Å and 3 Ba (1 at 2.70, 1 at 2.96 and 1 at 3.16 Å)"}, "shortest_distances_of_other_pairs_Å": {"Ba–Sr": 3.66, "Ba–Pu": 3.66}, "lowest_mixture_of_other_formulas": [{"formula": "Ba3PuO6", "space_group": "P2_1/c", "share_of_atoms": 0.667, "formation_energy_eV_per_atom": -3.025, "structure_is_by_analogy": true}, {"formula": "Sr3PuO6", "space_group": "R-3", "share_of_atoms": 0.333, "formation_energy_eV_per_atom": -3.084, "structure_is_from": "Alexandria"}], "energy_above_that_mixture_meV_per_atom": -36}, "measured": ["Measured on Ba2SrPuO6 (phase not stated): formation enthalpy -3023.3 kJ/mol (single crystal, 298.15 K)."], "structure": {"cell": {"a": 6.23, "b": 6.259, "c": 10.737, "beta": 124.93}, "sites": [["Ba", "4e", 0.2558, 0.0328, 0.7497], ["Sr", "2a", 0, 0, 0], ["Pu", "2d", 0.5, 0, 0.5], ["O", "4e", 0.1881, 0.0286, 0.2729], ["O", "4e", 0.2746, 0.6895, 0.039], ["O", "4e", 0.3596, 0.2344, 0.0492]], "relaxed_in": "r²SCAN+U (U = 1 eV on Pu)", "before_relaxation": {"source": "a calculated one from the Alexandria database", "space_group": "P2_1/c", "cell": {"a": 6.277, "b": 6.328, "c": 10.846, "beta": 125}, "sites": [["Ba", "4e", 0.2578, 0.0335, 0.7496], ["Sr", "2a", 0, 0, 0], ["Pu", "2d", 0.5, 0, 0.5], ["O", "4e", 0.1898, 0.0283, 0.2739], ["O", "4e", 0.2793, 0.6924, 0.0408], ["O", "4e", 0.3598, 0.2363, 0.05]]}}, "notes_on_the_results": {"notes": ["Through its 8 O, Ba shares faces with 1 Sr and 1 Pu, edges with 4 Ba, 2 Sr and 2 Pu, and corners with 6 Ba, 1 Sr and 1 Pu. Through its 6 O, Sr shares faces with 2 Ba, edges with 4 Ba, and corners with 2 Ba and 6 Pu. Through its 6 O, Pu shares faces with 2 Ba, edges with 4 Ba, and corners with 2 Ba and 6 Sr.", "The relaxed crystal is itself among the listed phases, one built by analogy with a form of Ba₂SrUO₆.", "Occupations of the f shells' natural orbitals, out of 1 for each spin, with U = 1 eV on Pu: Pu, majority 0.99, 0.98, 0.49, 0.47, 0.34, 0.19, 0.18 and minority 0.27, 0.26 × 2, 0.14 × 2, 0.09, 0.00. These 5f orbitals are found without spin–orbit coupling, which would mix them, so the real states are combinations of them.", "The electrons with a U may settle in several states, and this is the lowest that a search found in this cell.", "Its band edges weren't searched for again with spin–orbit coupling, so its gap with that may be too wide."]}, "run_times": {"relaxation_and_ground_state": ["The learned potential PET-OMat, first guess at the structure, which DFT may not use (20 atoms): 8 s on 4 vCPUs (AMD EPYC).", "r²SCAN+U single point, 6 runs (20 atoms): from 17 s (24 k-points, light settings) to 67 s (36 k-points, spin-polarised) on 4 vCPUs, summing to 4.2 min.", "r²SCAN+U single point, 13 runs (spin-polarised): from 18 s (20 atoms, 24 k-points, light settings) to 71 s (20 atoms, 36 k-points) on 16 vCPUs, summing to 9.3 min.", "r²SCAN+U search for the lowest filling of the orbitals (20 atoms, 8 k-points, spin-polarised, light settings): 26 s on 4 vCPUs (Intel Xeon).", "r²SCAN+U search for the lowest filling of the orbitals (40 atoms, 9 k-points, spin-polarised, light settings): 32 s on 16 vCPUs (Intel Xeon).", "r²SCAN+U relaxation (20 atoms, 36 k-points, spin-polarised, 8 steps): 2.3 min on 16 vCPUs (Intel Xeon).", "r²SCAN+U single point with band energies, 3 runs (40 atoms, spin-polarised): from 63 s (12 k-points, bands at 10 k-points) to 2.9 min (54 k-points, bands at 47 k-points) on 16 vCPUs (Intel Xeon), summing to 6.6 min.", "r²SCAN+U+SOC single point with band energies (40 atoms, 12 k-points, bands at 10 k-points): 11 min on 16 vCPUs (Intel Xeon).", "Together these used 8.3 vCPU-hours."]}}